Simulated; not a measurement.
{"material": "Ti2PbC", "space_group": "P6_3/mmc (194)", "method": "Plane-wave PAW DFT in our DFT code, on a perfect, fully ordered crystal, which may really be disordered, or stable only at another pressure or temperature. The main method, r²SCAN, relaxed it at 0 K within its space group, and searched its primitive cell for a lower electronic or magnetic state. Its Fermi surface is in r²SCAN, PBEsol, LAK (the meta-GGA of Lebeda, Aschebrock and Kümmel), HSE06 and r²SCAN with spin–orbit coupling, all from that structure and any moments, with no further search. Spin–orbit coupling is left out unless it's named. The interpolated bands were cut into sheets at a row of energies, for a thermal mean at 295 K, and Chambers's formula was summed over the electrons' semiclassical orbits on them, without magnetic breakdown. Except in any section on phonons, the scattering isn't calculated. Every state is assumed to have either the same mean free path λ or the same relaxation time, whose size then cancels from the weak-field Hall coefficient. In r²SCAN with spin–orbit coupling the sheets are the program's coarser ones, since the run with the usual ones failed. The Hall tensors for assumed scattering in r²SCAN with spin–orbit coupling, at 295 K, and any bands' parts of them, come instead from further runs, in which our own code summed the weak-field limit of Chambers's formula over the sheets' triangles, with no orbits. Those sheets were cut at the usual accuracy, though in r²SCAN with spin–orbit coupling without the program's optional refinement.", "definitions": "The Hall tensor R is that of E = (R B) × J, and is negative for electrons. Its mean is a third of its trace. The Hall density is 1/|eR|, from that mean, and counts the carriers only for a single round pocket. ρλ is the resistivity times an equal path, and its mean is that of the mean conductivity. The Hall mobility is the size of the mean R over the mean resistivity, so in an anisotropic metal it mixes directions. It's left out where the anisotropy is extreme, or puts it above the mobility for every choice of axes. The ballistic conductance is per area of the named plane. x lies along a, y in the plane of a and b, and z at right angles to both.", "tests": "Our tests, as shares of a Hall tensor's largest component (or of 0.5e-10 m³/C, if that is more), for assumed scattering: in the main method, finer meshes and sheets moved about 4,000 metals' tensors at 0 K by a median 0.3%, about one in 100 by over 10%, and the worst by 56%. Our own sum over the triangles stands in for the orbits where the usual sheets failed, where ρλ differs over tenfold between directions, or where the tensors at 0 and 295 K lie very far apart. In PBEsol, VASP with BoltzTraP2 repeated 131 cells of up to 8 atoms within a median 2.5% for equal paths and 5% for equal times, though a tenth were over about 20% off, and the worst 73%. The finer settings moved the mean transverse magnetoresistance at 100 T nm by a median 0.3% of itself and up to 20%, where it's over 0.001%. HSE06's k-mesh is twice as coarse as the others', and neither it nor the phonons' meshes were tested.", "lab_check": "Our Hall coefficients missed their lab check, which was fixed beforehand for equal paths. In 15 nonmagnetic compounds at room temperature, two of them silicides and none an aluminide, the main method's differed from the measured ones by a median 59%, with one sign wrong, and 5 of 14 elements' signs were wrong too. For equal times the compounds' differed by 57%, with no sign wrong. With the phonons' own scattering they differed by 39%, with no sign wrong, in the 14 that gave a value. Most of the measurements are of films or were read off figures, and three doubtful ones were left out. Other studies of three of our worst misses, which we looked for only afterwards, differ from those used by up to tenfold and lie nearer to ours, so these figures may overstate our errors up to twofold.", "series": ["Crystals in P6_3/mmc with 2 C, 2 Pb and 4 X in the primitive cell: Hall coefficients", "Crystals in P6_3/mmc with 2 C, 4 Ti and 2 X in the primitive cell: Hall coefficients"], "doubts": ["Some of these results are doubtful; see the notes after them."], "with_the_phonons'_scattering": "Its phonons weren't calculated, so its stability is unchecked too.", "Hall_coefficient_at_295_K_for_assumed_scattering_1e-10_m3_C": {"r²SCAN": {"equal_mean_free_paths": {"field along a": -2.69, "field along c": -2.11, "mean": -2.5}, "equal_relaxation_times": {"field along a": -5.32, "field along c": -2.1, "mean": -4.24}}, "PBEsol": {"equal_mean_free_paths": {"field along a": -2.86, "field along c": -2.22, "mean": -2.64}, "equal_relaxation_times": {"field along a": -5.49, "field along c": -2.31, "mean": -4.43}}, "LAK": {"equal_mean_free_paths": {"field along a": -2.49, "field along c": -1.99, "mean": -2.32}, "equal_relaxation_times": {"field along a": -5.17, "field along c": -1.95, "mean": -4.1}}, "HSE06": {"equal_mean_free_paths": {"field along a": -2.48, "field along c": -2.06, "mean": -2.34}, "equal_relaxation_times": {"field along a": -4.72, "field along c": -1.87, "mean": -3.77}}, "r²SCAN with spin–orbit coupling": {"equal_mean_free_paths": {"field along a": -4.79, "field along c": -2.2, "mean": -3.92}, "equal_relaxation_times": {"field along a": -7.18, "field along c": -1.81, "mean": -5.39}}}, "its_mean_for_equal_paths": {"sign": "All 5 methods with a value have it negative, though they share that assumption.", "range_across_methods_1e-10_m3_C": 1.6, "as_percent_of_their_mean_size": 58.0}, "from_that_mean": {"r²SCAN": {"sign": "as of electrons", "Hall_density_1e22_per_cm3": 2.5, "Hall_density_per_atom": 0.389, "Hall_mobility_for_each_nm_of_path_cm2_V_s": 1.97}, "PBEsol": {"sign": "as of electrons", "Hall_density_1e22_per_cm3": 2.36, "Hall_density_per_atom": 0.368, "Hall_mobility_for_each_nm_of_path_cm2_V_s": 2.06}, "LAK": {"sign": "as of electrons", "Hall_density_1e22_per_cm3": 2.69, "Hall_density_per_atom": 0.419, "Hall_mobility_for_each_nm_of_path_cm2_V_s": 1.86}, "HSE06": {"sign": "as of electrons", "Hall_density_1e22_per_cm3": 2.67, "Hall_density_per_atom": 0.415, "Hall_mobility_for_each_nm_of_path_cm2_V_s": 1.85}, "r²SCAN with spin–orbit coupling": {"sign": "as of electrons", "Hall_density_1e22_per_cm3": 1.59, "Hall_density_per_atom": 0.248, "Hall_mobility_for_each_nm_of_path_cm2_V_s": 2.91}}, "by_band_in_r²SCAN_for_equal_paths": {"about": "The bands near the Fermi level, upwards in energy, but for those with next to no part. Two that a screw axis sticks together on a face of the zone count as one.", "bands": [{"percent_of_the_conductivity": 9.1, "part_of_the_mean_Hall_coefficient_1e-10_m3_C": 0.265}, {"percent_of_the_conductivity": 24.1, "part_of_the_mean_Hall_coefficient_1e-10_m3_C": 0.356}, {"percent_of_the_conductivity": 60.9, "part_of_the_mean_Hall_coefficient_1e-10_m3_C": -1.3}, {"percent_of_the_conductivity": 5.9, "part_of_the_mean_Hall_coefficient_1e-10_m3_C": -1.81}]}, "magnetoresistance": {"about": "The rise of the resistivity in a field, in % and to no finer than 0.001, for equal paths. It depends only on the field times the path. A mean is over fields and currents along x, y and z. These values have no lab check.", "transverse_mean": {"r²SCAN": {"100 T nm": 1.1, "1000 T nm": 34.0}, "PBEsol": {"100 T nm": 1.1, "1000 T nm": 34.0}, "LAK": {"100 T nm": 1.2, "1000 T nm": 36.0}, "HSE06": {"100 T nm": 1.1, "1000 T nm": 34.0}, "r²SCAN with spin–orbit coupling": {"100 T nm": 3.0, "1000 T nm": 86.0}}, "longitudinal_mean": {"r²SCAN": {"100 T nm": 0.6, "1000 T nm": 9.6}, "PBEsol": {"100 T nm": 0.61, "1000 T nm": 9.6}, "LAK": {"100 T nm": 0.64, "1000 T nm": 10.0}, "HSE06": {"100 T nm": 0.58, "1000 T nm": 9.3}, "r²SCAN with spin–orbit coupling": {"100 T nm": 0.51, "1000 T nm": 9.6}}, "in_r²SCAN_at_100_T_nm": {"field along x": {"current along x": 0.27, "current along y": 0.42, "current along z": 1.9}, "field along y": {"current along x": 0.42, "current along y": 0.28, "current along z": 1.9}, "field along z": {"current along x": 1.1, "current along y": 1.1, "current along z": 1.3}}}, "Fermi_surface": {"r²SCAN": {"rho_lambda_1e-16_ohm_m2": {"along a": 9.6, "along c": 35.2, "mean": 12.7}, "mean_speed_1e5_m_s": 5.18, "ballistic_conductance_1e15_S_m2": {"(0001)": 0.284, "(10-10)": 0.694, "(11-20)": 0.69, "(10-11)": 0.688}}, "PBEsol": {"rho_lambda_1e-16_ohm_m2": {"along a": 9.81, "along c": 34.0, "mean": 12.9}, "mean_speed_1e5_m_s": 4.89, "ballistic_conductance_1e15_S_m2": {"(0001)": 0.289, "(10-10)": 0.679, "(11-20)": 0.678, "(10-11)": 0.674}}, "LAK": {"rho_lambda_1e-16_ohm_m2": {"along a": 9.42, "along c": 36.6, "mean": 12.5}, "mean_speed_1e5_m_s": 5.32, "ballistic_conductance_1e15_S_m2": {"(0001)": 0.278, "(10-10)": 0.706, "(11-20)": 0.702, "(10-11)": 0.699}}, "HSE06": {"rho_lambda_1e-16_ohm_m2": {"along a": 9.52, "along c": 36.2, "mean": 12.6}, "mean_speed_1e5_m_s": 6.35, "ballistic_conductance_1e15_S_m2": {"(0001)": 0.279, "(10-10)": 0.698, "(11-20)": 0.695, "(10-11)": 0.692}}, "r²SCAN with spin–orbit coupling": {"rho_lambda_1e-16_ohm_m2": {"along a": 9.81, "along c": 53.6, "mean": 13.5}, "mean_speed_1e5_m_s": 4.89, "ballistic_conductance_1e15_S_m2": {"(0001)": 0.206, "(10-10)": 0.671, "(11-20)": 0.668, "(10-11)": 0.662}}}, "at_0_K": {"Hall_coefficient_1e-10_m3_C": {"r²SCAN": {"equal_mean_free_paths": {"field along a": -2.56, "field along c": -2.17, "mean": -2.43}, "equal_relaxation_times": {"field along a": -5.26, "field along c": -2.14, "mean": -4.22}}}, "largest_change_of_a_component_with_finer_meshes_and_sheets_in_r²SCAN": {"equal_mean_free_paths": {"1e-10_m3_C": 0.009, "percent_of_the_largest_component": 0.4}, "equal_relaxation_times": {"1e-10_m3_C": 0.013, "percent_of_the_largest_component": 0.2}}}, "copper_calculated_likewise": {"Hall_coefficient_at_295_K_1e-10_m3_C": {"with_the_phonons'_scattering": {"r²SCAN": -0.399, "PBEsol": -0.389, "RPBE": -0.477}, "equal_mean_free_paths": {"r²SCAN": -0.357, "PBEsol": -0.358, "LAK": -0.35, "HSE06": -0.375}, "equal_relaxation_times": {"r²SCAN": -0.452, "PBEsol": -0.453, "LAK": -0.444, "HSE06": -0.472}}, "transverse_magnetoresistance_at_100_T_nm_percent": {"r²SCAN": 0.027, "PBEsol": 0.027, "LAK": 0.027, "HSE06": 0.028}}, "structure_in_r²SCAN": {"conventional_cell": {"lengths_A": [3.2154, 3.2154, 13.9175], "angles_deg": [90.0, 90.0, 120.0]}, "primitive_vectors_A": [[3.2154, 0.0, 0.0], [-1.6077, 2.7846, 0.0], [0.0, 0.0, 13.9175]], "fractional_sites": [["Ti", 0.3333, 0.6667, 0.5775], ["Ti", 0.6667, 0.3333, 0.0775], ["Ti", 0.6667, 0.3333, 0.4225], ["Ti", 0.3333, 0.6667, 0.9225], ["Pb", 0.3333, 0.6667, 0.25], ["Pb", 0.6667, 0.3333, 0.75], ["C", 0.0, 0.0, 0.0], ["C", 0.0, 0.0, 0.5]]}, "notes_on_the_results": {"doubts": ["In r²SCAN its ρλ differs 3.7-fold between directions, so a polycrystal's Hall coefficient can lie far from this mean."]}, "run_times": ["r²SCAN relaxation of the crystal, with a search for lower electronic states, in our DFT code (8 atoms): 44 s on 32 vCPUs (AMD EPYC).", "r²SCAN Fermi sheets at 295 K, with their orbits in a magnetic field, in our DFT code (8 atoms): 486 s on 16 vCPUs (Intel Xeon).", "r²SCAN Fermi sheets at 0 K, with their orbits in a magnetic field, in our DFT code, 2 runs (8 atoms): 26 to 45 s each on 16 vCPUs (AMD EPYC 9755, Intel Xeon).", "PBEsol Fermi sheets at 295 K, with their orbits in a magnetic field, in our DFT code (8 atoms): 226 s on 16 vCPUs (Intel Xeon).", "LAK Fermi sheets at 295 K, with their orbits in a magnetic field, in our DFT code (8 atoms): 261 s on 16 vCPUs (AMD EPYC 9755).", "HSE06 Fermi sheets at 295 K, with their orbits in a magnetic field, in our DFT code (8 atoms): 281 s on 16 vCPUs (Intel Xeon).", "r²SCAN with spin–orbit coupling Fermi sheets at 295 K, with their orbits in a magnetic field, in our DFT code, in which at least one calculation stopped for want of memory: 96 s on 16 vCPUs (Intel Xeon).", "r²SCAN with spin–orbit coupling Fermi sheets at 295 K, with their orbits in a magnetic field, in our DFT code (8 atoms): 34 s on 16 vCPUs (AMD EPYC).", "r²SCAN with spin–orbit coupling Fermi sheets at 295 K, for the sum over their triangles, in our DFT code (8 atoms): 118 s on 16 vCPUs (Intel Xeon)."]}